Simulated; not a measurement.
{"formula": "K2AgIrBr6", "space_group": "R-3", "property": "spin–orbit splittings at the band edges", "method": {"name": "r²SCAN with spin–orbit coupling", "program": "dft", "known_error": "In our tests on 11 semiconductors with no atom heavier than tellurium, r²SCAN's split-off energies were typically 5% under the measured ones (in Carrier and Wei, arXiv:cond-mat/0403409), while its gaps are usually too narrow, and its spin splittings have had only one test against measurement (Sakano et al., arXiv:1205.3005)."}, "notes": ["The bands, and so the gap, were made self-consistent with spin–orbit coupling, with no atom moved.", "The crystal has an inversion, which with time reversal keeps every level twofold, so no band's spins are split.", "Coordinates of k are in the reciprocal axes of the conventional cell.", "The remaining notes are on the crystal's structure and ground state.", "r²SCAN+rVV10 puts Cu's and Ag's filled d levels too high, so such a compound's gap is typically 1 to 2 eV too narrow, and can close.", "With spin–orbit coupling a gap in r²SCAN+rVV10 is usually too narrow, so it needn't be nearer the real one than the gap without."], "caution": "Some of these results are doubtful; see the notes after them.", "structure": {"cell": {"a": 7.544, "c": 17.014}, "sites": [["K", "6c", 0, 0, 0.2466], ["Ag", "3a", 0, 0, 0], ["Ir", "3b", 0, 0, 0.5], ["Br", "18f", 0.0286, 0.4411, 0.2502]], "relaxed_in": "r²SCAN+rVV10", "starting_structure": "a calculated one from the Alexandria database"}, "values": {"r²SCAN_gap_without_the_coupling_eV": 1.22, "r²SCAN_gap_with_the_coupling_eV": 1.12, "valence_top_at": "zone-boundary point k = (0, 0.5, 1)", "conduction_bottom_at": "zone-boundary point k = (0, 0.5, 1)", "valence_spin_splitting_meV": 0, "valence_spin_splitting_coefficient_α_eV_Å": 0, "conduction_spin_splitting_meV": 0, "conduction_spin_splitting_coefficient_α_eV_Å": 0}, "ground_state": {"method": "r²SCAN+rVV10", "program": "dft", "energy_above_hull_meV_per_atom": 29, "magnetic_order": "none"}, "notes_on_the_results": {"notes": ["Without the coupling, the valence edge at the zone-boundary point k = (0, 0.5, 1) has three levels within 499 meV. With it, the second pair of levels there lies 545 meV lower than the first, and the third 793 meV lower. The closest fit to one threefold level has a split-off energy of 563 meV, with the reverse of the coupling's sign in p orbitals. That doesn't count as a value, since levels so far apart may be unrelated, and fit by chance.", "Without the coupling, the conduction edge isn't a threefold level that lies clear of the other bands, so it gets no split-off energy."]}, "run_times": {"this_property": ["r²SCAN single point, 2 runs (10 atoms): 9 s (50 k-points) and 20 s (162 k-points) on 4 vCPUs (Intel Xeon).", "r²SCAN single point with band energies, 2 runs (10 atoms, 50 k-points): 9 s (bands at 7 k-points) and 15 s (bands at 41 k-points) on 4 vCPUs (Intel Xeon).", "r²SCAN+SOC single point with band energies (10 atoms, 50 k-points, with a search for the band edges over many further k-points): 15 s on 16 vCPUs (Intel Xeon).", "Together these used 7.5 vCPU-minutes."]}}